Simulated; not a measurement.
{"formula": "GeO2", "space_group": "P4_2/mnm", "property": "infrared spectrum", "method": {"name": "r²SCAN, from the harmonic vibrations at Γ and the Born charges", "program": "dft", "known_error": "In our tests of r²SCAN on 200 measured infrared and Raman lines of 41 crystals, half of the frequencies were within 1.6% and nine in ten within 7%, soft ones worst, but no intensity was compared with a measurement."}, "notes": ["By symmetry, the optical modes are A1g + B1g + B2g + Eg, seen in Raman spectra alone; A2u + 3Eu, seen in infrared spectra alone; and A2g + 2B1u, seen in neither.", "The lines are at their harmonic, transverse frequencies. Stability away from Γ wasn't calculated. Intensities are areas, averaged over directions and for a mole of the formula as it's written. A relative one has the largest as 100, and is null where symmetry forbids the line. Brackets give the direction of the field that is absorbed. Only the main shares of the kinetic energy are given. A line with no motion named may still stretch bonds.", "The remaining notes are on the crystal's structure and ground state.", "The gap in r²SCAN is typically 20 to 30% too narrow, by our tests."], "caution": "Some of these results are doubtful; see the notes after them.", "structure": {"cell": {"a": 4.411, "c": 2.87}, "sites": [["Ge", "2a", 0, 0, 0], ["O", "4f", 0.306, 0.306, 0]], "relaxed_in": "r²SCAN", "starting_structure": "a calculated one from the Materials Project"}, "values": {"infrared_active_lines": 4, "strongest_line_cm-1": 311, "its_intensity_km_per_mol": 933, "total_intensity_km_per_mol": 2480, "highest_polar_longitudinal_frequency_cm-1": 822, "lines": [{"frequency_cm-1": 167, "symmetry": "B1g", "relative_intensity": null, "raman_active": true, "kinetic_energy": "O 100%"}, {"frequency_cm-1": 213, "symmetry": "B1u", "relative_intensity": null, "raman_active": false, "kinetic_energy": "Ge 93%"}, {"frequency_cm-1": 311, "symmetry": "Eu (⊥ c)", "relative_intensity": 100, "raman_active": false, "kinetic_energy": "O 70%, Ge 30%"}, {"frequency_cm-1": 363, "symmetry": "Eu (⊥ c)", "relative_intensity": 0, "raman_active": false, "kinetic_energy": "Ge 88%"}, {"frequency_cm-1": 475, "symmetry": "A2g", "relative_intensity": null, "raman_active": false, "kinetic_energy": "O 100%"}, {"frequency_cm-1": 502, "symmetry": "A2u (∥ c)", "relative_intensity": 92, "raman_active": false, "kinetic_energy": "O 69%, Ge 31%", "motion": "stretches Ge–O"}, {"frequency_cm-1": 523, "symmetry": "Eg", "relative_intensity": null, "raman_active": true, "kinetic_energy": "O 100%"}, {"frequency_cm-1": 648, "symmetry": "B1u", "relative_intensity": null, "raman_active": false, "kinetic_energy": "O 93%", "motion": "stretches Ge–O"}, {"frequency_cm-1": 650, "symmetry": "Eu (⊥ c)", "relative_intensity": 74, "raman_active": false, "kinetic_energy": "O 88%", "motion": "stretches Ge–O"}, {"frequency_cm-1": 691, "symmetry": "A1g", "relative_intensity": null, "raman_active": true, "kinetic_energy": "O 100%", "motion": "stretches Ge–O"}, {"frequency_cm-1": 855, "symmetry": "B2g", "relative_intensity": null, "raman_active": true, "kinetic_energy": "O 100%", "motion": "stretches Ge–O"}]}, "measured": ["The measured highest Raman-active phonon that isn't an LO mode is 873 cm⁻¹, by Raman spectroscopy (Micoulaut et al., arXiv:cond-mat/0609730, 2006).", "A measured frequency includes anharmonicity, which a harmonic one leaves out, and a mode that the measurement doesn't see can lie higher."], "ground_state": {"method": "r²SCAN", "program": "dft", "energy_above_hull_meV_per_atom": 0, "magnetic_order": "none"}, "notes_on_the_results": {"notes": ["The measured lines, matched by symmetry and order, are as quoted by Bushick et al. (arXiv:1911.09750).", "The second strongest line, at 502 cm⁻¹, is 92% as strong as the strongest, so a small error could make them change places.", "The Born charges, as means over directions and each element's atoms, are 4.22 for Ge and −2.11 for O.", "The remaining notes are on the crystal's structure and ground state.", "The crystal's relaxation began in space group Pnnm with 6 atoms in the primitive cell, and ended within 0.03 Å of the higher symmetry of space group P4_2/mnm."]}, "run_times": {"this_property": ["r²SCAN DFPT Γ-point phonons, permittivity and Born charges with their ground state (6 atoms, 250 k-points, 360-point k-mesh for the field's response in a reduced basis): 1.7 min on 4 vCPUs (AMD EPYC)."]}}